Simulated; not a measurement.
{"formula": "Ba2MnSi2O7", "space_group": "C2/c", "property": "altermagnetism and spin splitting", "method": {"name": "r²SCAN+U (U = 1.7 eV on Mn)", "program": "dft", "known_error": "Its classing of a given order agreed with a second analysis for all 137 antiferromagnets in our tests, so it is as sure as the calculated order and structure."}, "notes": ["These values belong to the calculated collinear order, which may well not be the real one, and another order would have others.", "The remaining notes are on the crystal's structure and ground state.", "In our tests on oxides of divalent Mn or Ni, the gap in r²SCAN with a U was mostly too narrow, by up to 1.8 eV.", "r²SCAN+U can choose the wrong magnetic order, or give one to a crystal that really has none."], "caution": "The crystal's structure or ground state is in some doubt; see the notes after the results.", "values": {"is_altermagnet": false, "largest_spin_moment_within_a_sphere_μB": 4.05}, "measured": ["Measured on Ba2MnSi2O7 (P-421m): ordered moment 4.1 μB (powder, for Mn, neutron diffraction at 0.53 TN)."], "structure": {"cell": {"a": 8.539, "b": 10.72, "c": 8.626, "beta": 111.48}, "sites": [["Ba", "8f", 0.2255, 0.0419, 0.4739], ["Mn", "4e", 0, 0.7387, 0.25], ["Si", "8f", 0.113, 0.2848, 0.1398], ["O", "4e", 0, 0.3339, 0.25], ["O", "8f", 0.0269, 0.3558, 0.962], ["O", "8f", 0.1113, 0.1348, 0.1329], ["O", "8f", 0.2026, 0.153, 0.7633]], "relaxed_in": "r²SCAN+U (U = 1.7 eV on Mn)", "starting_structure": "a calculated one from the Open Quantum Materials Database"}, "ground_state": {"method": "r²SCAN+U", "program": "dft", "energy_above_hull_meV_per_atom": 7, "magnetic_order": "antiferromagnetic"}, "notes_on_the_results": {"notes": ["In the calculated order, spins are opposed in all of the Mn–Mn pairs at 4.84 Å and in all at 6.69 Å. The real crystal's pattern can be another.", "It isn't an altermagnet, since an inversion takes one spin's atoms to the other's, which makes the two spins' bands the same at every k-point. None of the orders that were searched is one.", "The remaining notes are on the crystal's structure and ground state.", "The crystal lies 7 meV per atom above another structure of this formula, one from OQMD in space group P-42_1m."]}}